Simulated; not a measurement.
{"formula": "Ca2Ga2O2Se3", "space_group": "P-3m1", "property": "relaxed structure and formation energy", "method": {"name": "r²SCAN+rVV10", "program": "dft", "known_error": "On layered crystals in our tests, it missed measured formation enthalpies by 0.08 eV per atom and volumes by 1.9% on average. Its competing phases and elements may have used any of our builds. Put on one zero, their energies agreed within 0.13 meV per atom in nine of ten, but about one magnetic run in fifty ended in another state."}, "notes": ["A learned potential took the relaxation's first steps, and DFT finished it. No distortion of lower symmetry was looked for, except any that an order of spins or orbitals brings, so the crystal may be unstable against one.", "The hull is built from a list of measured and predicted phases of these elements, in the same method. Most of those were relaxed by a learned potential and then loosely by DFT, which in a few left the potential's cell as it was.", "A label such as Se1 counts that element's sites, in the structure's order.", "Our list of phases has no other structure of this formula, so none was compared."], "caution": "Some of these results are doubtful; see the notes after them.", "structure": {"cell": {"a": 3.812, "c": 14.807}, "sites": [["Ca", "2d", "1/3", "2/3", 0.1233], ["Ga", "2d", "1/3", "2/3", 0.6859], ["O", "2d", "1/3", "2/3", 0.8057], ["Se", "1a", 0, 0, 0], ["Se", "2d", "1/3", "2/3", 0.3881]], "relaxed_in": "r²SCAN+rVV10", "before_relaxation": {"source": "a calculated one, made by putting other elements into a structure from the Materials Project or the Crystallography Open Database and relaxing it with the learned potential PET-OMat", "space_group": "P-3m1", "cell": {"a": 3.85, "c": 15.532}, "sites": [["Ca", "2d", "1/3", "2/3", 0.1211], ["Ga", "2d", "1/3", "2/3", 0.6956], ["O", "2d", "1/3", "2/3", 0.8118], ["Se", "1a", 0, 0, 0], ["Se", "2d", "1/3", "2/3", 0.3769]]}}, "values": {"formation_energy_eV_per_atom": -1.894, "energy_above_hull_meV_per_atom": 70, "cohesive_energy_eV_per_atom": 4.59, "band_gap_eV": 0.25, "gap_is_direct": true, "least_direct_gap_eV": 0.25, "density_g_per_cm3": 4.35, "volume_Å3_per_atom": 20.7, "magnetic_order": "none", "dimensions_of_bonding": 2, "is_polar": false, "nearest_neighbours_Å": {"Ga–O": 1.77, "Ca–O": 2.44, "Ga–Se": 2.46, "Ca–Se": 2.86}, "neighbours": {"Ca": "3 O at 2.44 Å and 3 Se at 2.86 Å [CaO₃Se₃ octahedron, angles 84 to 103°]", "Ga": "1 O at 1.77 Å and 3 Se at 2.46 Å [GaOSe₃ tetrahedron, angles 102 to 116°]", "O": "1 Ga at 1.77 Å and 3 Ca at 2.44 Å", "Se1": "6 Ca at 2.86 Å", "Se2": "3 Ga at 2.46 Å"}, "shortest_distances_of_other_pairs_Å": {"Ca–Ga": 3.58, "Ca–Ca": 3.81, "Ga–Ga": 3.81}, "lowest_mixture_of_other_formulas": [{"formula": "CaSe", "space_group": "Fm-3m", "share_of_atoms": 0.37, "formation_energy_eV_per_atom": -2.337, "structure_is_from": "the Materials Project"}, {"formula": "Ga2O3", "space_group": "C2/m", "share_of_atoms": 0.37, "formation_energy_eV_per_atom": -2.147, "structure_is_from": "the Materials Project"}, {"formula": "CaGa2Se4", "space_group": "Fddd", "share_of_atoms": 0.259, "formation_energy_eV_per_atom": -1.172, "structure_is_from": "the Materials Project"}], "energy_above_that_mixture_meV_per_atom": 70}, "notes_on_the_results": {"notes": ["With a gap as narrow as this crystal's, r²SCAN+rVV10 can put the wrong valley lowest, as it does in Ge.", "Through its 3 O and 3 Se, Ca shares edges with 9 Ca, and corners with 3 Ca (Ca–Se–Ca 180°) and 3 Ga. Through its 1 O and 3 Se, Ga shares corners with 3 Ca and 6 Ga (Ga–Se–Ga 102°).", "The strongest bonds, judged by their lengths, form layers, and the shortest contact between those is Se–Se at 3.98 Å.", "The formation energy is relative to fcc Ca, α-Ga, O₂ molecules and trigonal Se.", "No moments survive from a start with parallel spins.", "The band gap is direct, at Γ.", "In r²SCAN+rVV10, a gap as narrow as this crystal's is often half the real one, or less."]}, "run_times": {"relaxation_and_ground_state": ["r²SCAN+rVV10 single point, 3 runs (9 atoms): from 7 s (98 k-points, light settings) to 12 s (72 k-points, spin-polarised) on 4 vCPUs (AMD EPYC), summing to 28 s.", "r²SCAN+rVV10 relaxation, 2 runs (9 atoms, 225 k-points): 6 s (2 steps) and 12 s (7 steps) on 16 vCPUs (AMD EPYC).", "r²SCAN+rVV10 single point with band energies (9 atoms, 144 k-points, bands at 95 k-points): 8 s on 16 vCPUs (AMD EPYC).", "r²SCAN+rVV10 single point with band energies (9 atoms, 144 k-points, bands at 4 k-points): 7 s on 4 vCPUs (AMD EPYC).", "Together these used 9.3 vCPU-minutes."]}}